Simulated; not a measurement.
{"formula": "Ca2Ge", "space_group": "Pnma", "property": "relaxed structure and ground state", "method": {"name": "optB86b-vdW", "program": "VASP 6.6.1", "in_general": "The crystal is relaxed with density functional theory in VASP, a plane-wave PAW code, using optB86b-vdW, a nonlocal van der Waals functional, with spin. DFT starts from a learned potential's guess (PET-MAD or PET-OMat) where that lies near the starting structure, and from the starting structure too where the guess goes far. A few collinear magnetic orders are tried wherever a moment survives, and the relaxation keeps the starting symmetry unless such an order lowers it. All this is at 0 K, for perfectly ordered crystals, without zero-point energy, spin–orbit coupling or a Hubbard U. VASP gives the energies, forces and stresses, and our own optimiser moves the atoms and the cell, with the stress corrected for the finite cutoff.", "caveats": ["This is the usual orthorhombic Ca₂Ge. A hexagonal structure has also been reported, whose bonds are implausible."]}, "values": {"volume_Å3_per_atom": 27.09, "density_g_per_cm3": 3.12, "formation_energy_eV_per_atom": -0.689, "band_gap_eV": 0.27, "least_direct_gap_eV": 0.27, "magnetic_order": "none"}, "structure": {"cell": {"a": 7.529, "b": 4.817, "c": 8.962}, "sites": [["Ca", "4c", 0.0191, 0.25, 0.1803], ["Ca", "4c", 0.156, 0.25, 0.5751], ["Ge", "4c", 0.2523, 0.25, 0.8964]], "relaxed_in": "optB86b-vdW", "starting_structure": "a calculated one from the Materials Project", "before_relaxation": {"space_group": "Pnma", "cell": {"a": 7.649, "b": 4.851, "c": 9.014}, "sites": [["Ca", "4c", 0.0182, 0.25, 0.1783], ["Ca", "4c", 0.1544, 0.25, 0.5762], ["Ge", "4c", 0.2535, 0.25, 0.8978]]}}, "notes_on_the_results": {"notes": ["Relaxed Ca₂Ge: space group Pnma, 12 atoms in the primitive cell, 27.09 Å³ per atom, 3.12 g/cm³", "Neighbours: Ca1 has 5 Ge (1 at 3.09, 2 at 3.23 and 2 at 3.54 Å) and 10 Ca at 3.51 to 4.04 Å. Ca2 has 4 Ge (3 at 2.97 and 1 at 3.05 Å) and 8 Ca at 3.51 to 3.69 Å. Ge has 9 Ca at 2.97 to 3.54 Å.", "Formation energy: −0.689 eV per atom, from fcc Ca (space group Fm-3m) and Ge (space group Fd-3m).", "Magnetism: no moments survive from a start with parallel spins.", "Band gap (optB86b-vdW): 0.27 eV, direct, at Γ."]}, "run_times": {"this_calculation": ["VASP, optB86b-vdW single point, 2 runs (12 atoms): 80 s (16 k-points, spin-polarised, light settings) and 1.8 min (60 k-points) on 16 vCPUs (AMD EPYC).", "The learned potential PET-OMat, finite-difference Hessian to precondition DFT's relaxation (12 atoms): 8 s on 4 vCPUs (Intel Xeon).", "VASP, optB86b-vdW relaxation (12 atoms, 45 k-points, 4 steps): 4.2 min on 16 vCPUs (Intel Xeon).", "VASP, optB86b-vdW single point with band energies (12 atoms, 60 k-points, bands at 109 k-points): 5.1 min on 16 vCPUs (AMD EPYC).", "Together these used 3.3 vCPU-hours."]}}